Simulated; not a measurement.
{"formula": "CaSc2TiO6", "space_group": "R3", "property": "point defect", "of": {"defect": "Mg on Sc's site", "site": ["Sc", "3a", 0, 0, 0.7236]}, "method": {"name": "r²SCAN supercell at one k-point, searched from several starting structures in PBEsol, relaxed in VASP, given its energies by single points in our DFT code, corrected for its size, and set against HSE06's band edges", "program": "VASP 6.6.1 for the supercells' structures, with our DFT code for their energies, our DFT code for the band edges and the permittivity, and pydefect 0.10.1 for the correction", "known_error": "Twenty-four acceptors' levels were 0.26 eV from measured ones on average, and mostly too deep; formation energies were 0.5 eV off for Schottky and Frenkel pairs, nearly all in halides, and a like calculation of neutral oxygen vacancies was 0.8 eV off. All those tests but the oxygen vacancies' had VASP's energies for the supercells, and not our DFT code's. The cells weren't relaxed again in our DFT code, which would usually change the energies only slightly."}, "notes": ["This Mg has no valence electron left to give once the defect's charge is −1, so at +1 the further holes are on the host's atoms. Only the nearest neighbours are listed, so longer bonds may be left out. In such a compound of Ti, HSE06's gap may be too wide as well as too narrow, and the levels' depths err with it. The edges' error also passes into the formation energies of charged states, and of those with a shallow or localised carrier.", "The remaining notes are on the crystal's structure and ground state.", "In a wide-gap oxide of Ti, V, Nb, Ta, Mo or W, the gap in r²SCAN is typically 0 to 15% below the measured edge of absorption, by our tests."], "caution": "Some of these results are doubtful; see the notes after them.", "values": {"host_band_gap_eV": 5.21, "stable_charges": [-1], "further_charges_may_be_stable": true, "transition_levels": [], "formation_energy_with_fermi_level_at_valence_band_top_eV": {"-1": 2.59}, "formation_energy_with_fermi_level_in_mid_gap_eV": -0.02, "growth_for_these_energies": {"favours_the_defect": "most", "chemical_potentials_from_elements_at_0_K_eV": {"Mg": -4.85, "Sc": -7.99}, "in_equilibrium_with": ["the phases into which the crystal would decompose, in its place", "O₂ gas at 1000 K and 1 bar", "solid Sc₂O₃ from the Materials Project", "solid MgO from the Materials Project"]}}, "structure": {"cell": {"a": 5.356, "c": 14.302}, "sites": [["Ca", "3a", 0, 0, 0], ["Sc", "3a", 0, 0, 0.2195], ["Sc", "3a", 0, 0, 0.7236], ["Ti", "3a", 0, 0, 0.5177], ["O", "9b", 0.0182, 0.3345, 0.1246], ["O", "9b", 0.0786, 0.7088, 0.2828]], "relaxed_in": "r²SCAN", "starting_structure": "a calculated one from the Alexandria database"}, "ground_state": {"method": "r²SCAN", "program": "our DFT code", "energy_above_hull_meV_per_atom": 74, "magnetic_order": "none"}, "notes_on_the_results": {"notes": ["Charges from +3 to −1 were calculated, in a supercell of 60 atoms whose images lie 9.5 Å apart. There, at one mean-value k-point, away from Γ, VASP relaxed 15 defect structures with PBEsol, and then, with r²SCAN, the best at each charge that the defect held. A relaxation stops, often at its first step in the second functional, once it is predicted to gain under 4 meV more in the first or 8 meV in the second, and that gain is counted. One that runs out of steps may have up to 50 meV left. The size correction (after Kumagai and Oba) uses a static permittivity of 21 to 22 by axis. Of two sites it is on the one that is lowest at a charge of −1, by 0.20 eV in PBEsol. Its other charges were started only there, and on another site its levels may differ.", "Aligned by the mean electrostatic potential, HSE06's valence-band top lies 0.70 eV below r²SCAN's, and its conduction-band bottom 0.61 eV above r²SCAN's, whose gap is 3.90 eV with the supercell's settings. Unless it is said below, a deep level stays put while those edges move, so its depth changes by that edge's shift.", "The formation energies and levels are from single points in our DFT code with r²SCAN, at the same k-point, on the structures that VASP relaxed: the perfect cell's and the defect's at charges of +2, +1, 0 and −1. The elements' energies are our DFT code's too, as the chemical potentials are. The structures, the spins, the orbitals that decide which states count and the relaxation that follows a capture are VASP's. So are r²SCAN's own gap and band edges above.", "At a charge of −1, it has 6 O at 2.11 to 2.16 Å, where Sc had 6 O at 2.11 to 2.14 Å. At a charge of +1, it has 6 O at 2.00 to 2.18 Å, where Sc had 6 O at 2.11 to 2.14 Å, and one O atom has moved 0.9 Å off its site, and two O have formed a bond of 1.51 Å. At a charge of +2, with one unpaired electron and 69% of the atoms' spin on two O, it has 6 O at 1.96 to 2.15 Å, where Sc had 6 O at 2.11 to 2.14 Å, and one O atom has moved 1.1 Å off its site, and two O have formed a bond of 1.39 Å.", "These energies put the crystal 74 meV per atom above its competing phases of other formulas, so it is taken as level with them, which narrows the chemical potentials' range or fixes them.", "The following capture's numbers are only for information, and aren't settled, since the energy of one of its two charges isn't. At a charge of 0 the defect can capture an electron from the conduction-band bottom, which frees 4.31 eV. The atoms then move, by 1.8 amu^½ Å in mass-weighted distance, and give 1.07 eV to phonons, so the emission peaks at 3.24 eV. Of that relaxation, 0.34 eV is the correction for the cell's size, mostly for the ions' polarisation beyond it. The motion and its forces are only those within the cell. By the forces that set off that motion, the phonons' mean energy is 66 meV, and so the Huang–Rhys factor is 16. That makes the band 0.62 eV wide at half its height in the cold, and 0.67 eV at 300 K. The two states' parabolas cross 2.5 eV up, which is the classical barrier to capture without light. Any error in HSE06's gap passes into these energies. This capture is at the level (0/−1), 0.90 eV above the valence-band top and 4.31 eV below the conduction-band bottom. That isn't among the levels above, since the state at a charge of 0 misses being stable by 0.14 eV where it comes nearest. In that state, with one unpaired electron and 79% of the atoms' spin on two O, it has 6 O at 2.08 to 2.18 Å, where Sc had 6 O at 2.11 to 2.14 Å.", "At a charge of +2 the last hole lies on the host, is repelled by the defect, and is bound by less than the valence-band top moves from r²SCAN to HSE06, so that charge isn't counted. At a charge of +1, but for the move of the valence-band top to HSE06's, holes are bound hardly more deeply than in the perfect crystal, if at all, and may lie on the host. So that charge isn't counted. Whether a charge more positive than −1 is stable isn't known, since that turns on an energy that this method can't give.", "These numbers aren't settled, and are only for information. With the Fermi level at the valence-band top, the formation energy came out at −0.14 eV at a charge of +2, 0.50 eV at +1 and 1.69 eV at 0. Counted from the valence-band top, the runs put the level (+2/+1) at 0.65 eV and the level (+1/−1) at 1.04 eV.", "O₂ is taken as no richer than at 1000 K and 1 bar, and all else is at 0 K. With the Fermi level less than 2.62 eV below the conduction-band bottom its energy is below zero, so it would form until it had pushed the Fermi level back. No growth is in equilibrium with so unstable a crystal. Its own atoms' chemical potentials are on average 0.07 eV higher than those that are used, and one element's may be many times that, which would shift the formation energies, but not the levels."]}, "run_times": {"this_property": ["Our DFT code, r²SCAN single point (10 atoms, 98 k-points): 8 s on 4 vCPUs (Intel Xeon).", "Our DFT code, HSE06 single point with band energies (10 atoms, 50 k-points, bands at 3 k-points): 33 s on 16 vCPUs (AMD EPYC).", "Our DFT code, r²SCAN single point with band energies (10 atoms, 196 k-points, bands at 4 k-points): 16 s on 4 vCPUs (AMD EPYC).", "Our DFT code, r²SCAN DFPT Γ-point phonons, permittivity and Born charges with their ground state (10 atoms, 98 k-points, further k-points of its own for the field's response): 20 s on 16 vCPUs (AMD EPYC).", "pydefect, finite-size charge corrections, 17 runs: 2 to 3 s each on 4 vCPUs (AMD EPYC), summing to 36 s.", "Our DFT code, r²SCAN single point, 5 runs (60 atoms, 1 k-point): from 14 s to 36 s (spin-polarised, charged cell) on 4 vCPUs (Intel Xeon), summing to 1.9 min.", "Its runs, timed or not, include those on the perfect crystal, and any on an element, but not those behind its hull of competing phases."]}}